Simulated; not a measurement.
{"formula": "AcNb6Cl18", "space_group": "R-3", "property": "relaxed structure and formation energy", "method": {"name": "r²SCAN+rVV10", "program": "dft", "known_error": "On compounds with a large volume per atom in our tests, it missed measured formation enthalpies by 0.06 eV per atom and volumes by 1.7% on average."}, "notes": ["A learned potential took the relaxation's first steps, and DFT finished it. No distortion of lower symmetry was looked for, except any that an order of spins or orbitals brings, so the crystal may be unstable against one.", "The values with spin–orbit coupling rest on a further run, with no atom moved and the spins started along c. All the others leave it out.", "The hull is built from a list of measured and predicted phases of these elements, in the same method. Most of those were relaxed by a learned potential and then loosely by DFT, which in a few left the potential's cell as it was.", "In our tests the cohesive energies of 22 transition metals missed by 0.4 eV per atom on average, and a compound carries its elements' errors in proportion.", "A label such as Cl1 counts that element's sites, in the structure's order.", "The formation energy is relative to fcc Ac, bcc Nb and Cl₂ molecules.", "Our list of phases has no other structure of this formula, so none was compared.", "Actinium has no stable isotope, so this crystal is radioactive.", "r²SCAN+rVV10 can choose the wrong magnetic order, or give one to a crystal that really has none."], "caution": "Some of these results are doubtful; see the notes after them.", "structure": {"cell": {"a": 9.339, "c": 26.01}, "sites": [["Ac", "3a", 0, 0, 0], ["Nb", "18f", 0.0304, 0.1956, 0.5464], ["Cl", "18f", 0.0452, 0.2728, 0.9366], ["Cl", "18f", 0.0352, 0.2264, 0.3923], ["Cl", "18f", 0.0716, 0.2484, 0.1667]], "relaxed_in": "r²SCAN+rVV10", "before_relaxation": {"source": "a guess, made by putting other elements into another crystal's structure, and relaxing or resizing it with learned potentials", "space_group": "R-3", "cell": {"a": 9.554, "c": 25.944}, "sites": [["Ac", "3a", 0, 0, 0], ["Nb", "18f", 0.0355, 0.1934, 0.5465], ["Cl", "18f", 0.0288, 0.2603, 0.9367], ["Cl", "18f", 0.0408, 0.2247, 0.3918], ["Cl", "18f", 0.0652, 0.2599, 0.166]]}}, "values": {"formation_energy_eV_per_atom": -1.814, "energy_above_hull_meV_per_atom": 29, "cohesive_energy_eV_per_atom": 4.54, "band_gap_eV": 0.25, "gap_is_direct": false, "least_direct_gap_eV": 1.03, "density_g_per_cm3": 3.61, "volume_Å3_per_atom": 26.2, "magnetic_order": "ferromagnetic", "kind_of_order_is_decided_in_this_method": false, "net_moment_μB_per_formula_unit": 1.0, "formation_energy_with_spin_orbit_eV_per_atom": -1.814, "band_gap_with_spin_orbit_eV": 0.25, "dimensions_of_bonding": 3, "is_polar": false, "nearest_neighbours_Å": {"Nb–Cl": 2.44, "Ac–Cl": 2.88}, "neighbours": {"Ac": "6 Cl at 2.88 Å [AcCl₆ octahedron]", "Nb": "5 Cl (4 at 2.44 and 1 at 2.61 Å) and 4 Nb at 2.95 Å", "Cl1": "1 Nb at 2.61 Å and 1 Ac at 2.88 Å", "Cl2": "2 Nb at 2.44 Å (74° apart)", "Cl3": "2 Nb at 2.44 Å (74° apart)"}, "lowest_mixture_of_other_formulas": [{"formula": "Nb3Cl8", "space_group": "P-3m1", "share_of_atoms": 0.44, "formation_energy_eV_per_atom": -1.655, "structure_is_from": "the Materials Project"}, {"formula": "Nb3Cl7", "space_group": "Cmce", "share_of_atoms": 0.4, "formation_energy_eV_per_atom": -1.604, "structure_is_from": "the Materials Project"}, {"formula": "AcCl3", "space_group": "P6_3/m", "share_of_atoms": 0.16, "formation_energy_eV_per_atom": -2.962, "structure_is_from": "the Materials Project"}], "energy_above_that_mixture_meV_per_atom": 29}, "notes_on_the_results": {"notes": ["No state with opposed spins was obtained to compare with parallel ones, so the kind of order isn't decided.", "Through its 6 Cl, Ac shares corners with 6 Nb. Through its 5 Cl, Nb shares corners with 1 Ac and 4 Nb (Nb–Cl–Nb 74°).", "The band gap runs from the top of the valence bands at the zone-boundary point k = (0, 0, 1.5) in the majority spin to the bottom of the conduction bands at the zone-boundary point k = (0.5, 0, 0.5) in the other. The least direct gap within one spin lies at the zone-boundary point k = (0, 0, 1.5). Here k is in the reciprocal axes of the conventional cell.", "In r²SCAN+rVV10, a gap as narrow as this crystal's is often half the real one, or less."]}, "run_times": {"relaxation_and_ground_state": ["The learned potential PET-MAD, first guess at the structure, which DFT may not use (25 atoms): 13 s on 4 vCPUs (AMD EPYC).", "r²SCAN+rVV10 single point, 5 runs (25 atoms): from 32 s (25 k-points, spin-polarised, light settings) to 62 s (16 k-points, spin-polarised) on 16 vCPUs, summing to 4.2 min.", "r²SCAN+rVV10 single point (25 atoms, 25 k-points, light settings): 60 s on 4 vCPUs (Intel Xeon).", "r²SCAN+rVV10 relaxation (25 atoms, 3×3×3 k-mesh, spin-polarised, 6 steps): 3.8 min on 16 vCPUs (Intel Xeon).", "r²SCAN+rVV10 single point with band energies, 3 runs (25 atoms, spin-polarised): from 59 s (25 k-points, bands at 14 k-points) to 2.2 min (4×4×4 k-mesh, bands at 36 k-points) on 16 vCPUs (Intel Xeon), summing to 4.9 min.", "r²SCAN+rVV10+SOC single point with band energies (25 atoms, 25 k-points, bands at 14 k-points): 3.7 min on 16 vCPUs (Intel Xeon).", "Together these used 4.5 vCPU-hours."]}}